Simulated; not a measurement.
{"material": "amorphous C₇₈H₂₂ at 2.661 g/cm³", "nominal_atomic_percent": {"C": 78.0, "H": 22.0}, "how_its_cells_were_made": "Learned potentials (NEPs) cooled 6 melts of about 118 atoms (starting temperature 4000 K) at 8.8 to 35 K/ps, at the stated density. Of several coolings of each, the amorphous one of lowest energy was annealed by the learned potential PET-MAD. The amorphous ones were 5 from NEP89. VASP, in r²SCAN+rVV10 without spin, then relaxed each glass's atoms at 0 K. Springs hindered gas molecules from forming while it was hot. The density is an input. So fast a quench leaves far more dangling bonds than a real film has, and the composition may really crystallise or unmix.", "remarks": ["Some of these results are doubtful; see the notes after them."], "cell": "Number 3 of 5. One cell's values scatter about the glass's.", "atoms_in_the_cell": {"C": 92, "H": 26}, "structure": {"method": "A learned potential's quench, last relaxed in r²SCAN+rVV10 by our DFT code.", "cubic_cell_side_angstrom": 8.904, "positions_angstrom": {"C": [[7.89, 1.05, 2.09], [2.46, 1.89, 4.45], [8.4, 4.47, 7.02], [5.25, 2.34, 2.55], [1.05, 3.91, 4.59], [1.31, 6.15, 1.43], [6.48, 3.94, 8.63], [0.7, 7.57, 5.97], [6.55, 7.78, 1.7], [6.91, 6.77, 4.14], [5.39, 4.87, 3.67], [8.26, 2.04, 4.7], [1.29, 5.2, 5.43], [4.21, 3.24, 2.36], [1.68, 4.29, 3.16], [5.45, 1.12, 1.72], [7.5, 2.09, 1.09], [3.77, 1.48, 4.54], [5.83, 2.59, 8.23], [6.46, 4.02, 3.79], [1.57, 0.84, 4.49], [6.54, 1.95, 6.95], [0.7, 5.71, 0.32], [3.89, 2.71, 6.62], [0.16, 0.23, 1.72], [3.13, 7.04, 6.65], [6.62, 0.28, 3.92], [3.8, 0.03, 4.25], [4.2, 0.28, 1.58], [7.28, 8.09, 0.39], [2.16, 8.03, 6.05], [5.92, 1.93, 5.63], [2.06, 3.04, 5.14], [6.77, 0.48, 7.23], [5.95, 6.32, 8.76], [8.6, 3.37, 4.51], [1.98, 8.67, 8.45], [6.24, 1.56, 0.42], [5.66, 5.07, 8.04], [2.37, 7.07, 1.4], [2.1, 4.07, 7.44], [2.78, 5.38, 4.99], [7.37, 8.37, 6.24], [7.98, 3.92, 8.4], [2.33, 0.25, 7.06], [0.58, 8.26, 8.37], [4.19, 4.38, 3.2], [5.53, 6.17, 4.29], [6.56, 0.26, 2.41], [6.68, 0.35, 8.56], [3.98, 8.41, 2.83], [7.86, 5.8, 4.92], [6.87, 8.14, 4.75], [0.27, 7.24, 7.34], [2.89, 7.52, 0.11], [6.02, 5.18, 6.54], [0.41, 6.35, 5.0], [8.51, 2.54, 0.12], [8.82, 4.54, 0.55], [1.84, 3.0, 8.46], [3.12, 5.05, 8.0], [5.29, 7.04, 1.01], [7.48, 5.62, 6.42], [8.72, 8.71, 5.65], [4.57, 2.06, 5.56], [6.21, 2.66, 3.5], [4.29, 8.09, 0.46], [4.36, 3.02, 8.01], [2.0, 7.48, 3.67], [0.87, 3.31, 0.7], [7.7, 6.99, 7.11], [6.78, 1.67, 4.45], [3.68, 6.02, 5.77], [5.15, 6.12, 5.74], [7.27, 6.81, 2.63], [0.91, 5.59, 2.71], [2.97, 4.72, 3.74], [0.23, 0.92, 4.94], [0.99, 6.63, 3.73], [0.97, 4.92, 6.93], [3.2, 2.55, 0.08], [2.39, 8.5, 4.65], [3.09, 3.05, 1.51], [7.69, 4.41, 4.29], [1.81, 3.38, 1.91], [7.0, 7.0, 8.38], [2.68, 3.26, 6.34], [8.71, 8.43, 0.51], [1.1, 6.11, 7.86], [2.83, 7.55, 2.56], [4.32, 4.51, 8.12], [2.63, 6.45, 7.94]], "H": [[7.23, 2.95, 1.68], [3.98, 7.65, 6.94], [1.69, 1.08, 6.82], [4.85, 7.8, 2.88], [4.54, 8.46, 4.89], [5.38, 7.11, 6.15], [3.36, 0.59, 7.0], [8.22, 1.6, 2.95], [1.41, 2.18, 7.9], [8.24, 4.57, 1.46], [3.33, 0.9, 1.49], [4.72, 8.55, 8.47], [4.78, 6.35, 1.68], [7.14, 5.81, 2.23], [8.78, 1.74, 8.35], [5.93, 4.18, 6.12], [3.28, 1.49, 0.01], [0.4, 8.47, 2.54], [8.27, 3.66, 6.32], [8.3, 7.08, 2.56], [2.01, 0.58, 0.25], [6.29, 4.06, 0.8], [7.53, 2.36, 6.86], [4.79, 6.81, 3.86], [8.81, 5.21, 2.71], [1.03, 0.88, 1.63]]}}, "density": {"method": "It's an input.", "g_per_cm3": 2.66}, "pressure": {"method": "The static pressure at that density, in r²SCAN+rVV10 by our DFT code.", "known_error": "It was within 1.5 GPa of VASP's in 19 films. It depends on the quench, and isn't a prediction of a deposited film's stress.", "caution": "Some of these results are doubtful; see the notes after them.", "gpa": 18.2, "notes_on_the_results": {"caution": ["At this density the quenched network is strongly compressed, so the values below aren't those of a film that is free of stress."]}}, "thermal_conductivity": {"method": "Calculated by the harmonic theory of Allen and Feldman, in r²SCAN+rVV10 without spin, by our plane-wave PAW DFT code. That relaxed the cell's atoms again at its volume, to 0.003 eV/Å, and found its force constants by perturbation theory, at 500 eV and the k-point (¼, ¼, ¼). They were interpolated to 4×4×4 wavevectors. The long-ranged forces of the Born charges are left out in this cell, where the filled and empty levels at that k-point, which may be a defect's, lie within 0.5 eV, and the levels there are smeared by 0.05 eV. A mode's diffusivity sums its couplings to the others by the heat flux, and we gave that sum's delta function a Gaussian's standard deviation of 3 meV, which is four spacings of the lower half of the modes. The modes have Bose–Einstein statistics, and the structure is frozen at every temperature. Anharmonicity, the long free paths of sound waves, any electrons' heat and a film's interfaces are left out.", "known_error": "It failed its check, and can read far too low. For 17 films of silicon nitride, silicon and carbon at room temperature, it gave a median 0.7 of the measured value, and 0.4 to 1.0 for eight in ten. It told them apart no better than one constant does. Hydrogenated silicon came out at a third of the measured value, and a bulk diamond-like carbon at under a tenth. Three carbon films read 0.8 to 1.5 at room temperature, and 0.4 to 0.9 at 100 K.", "cautions": ["Some of these results are doubtful; see the notes after them."], "at_300_k_w_per_m_k": 1.78, "along_x_y_and_z_at_300_k_w_per_m_k": [1.9, 1.62, 1.82], "by_temperature_w_per_m_k": {"100 K": 0.407, "150 K": 0.764, "200 K": 1.13, "250 K": 1.48, "300 K": 1.78, "400 K": 2.26, "500 K": 2.58, "600 K": 2.81}, "notes_on_the_results": {"cautions": ["In this cell, halving or doubling the Gaussian changes the value at 300 K by 12%.", "In this cell, halving or doubling the Gaussian changes the value at 100 K by 39%."]}}, "notes_on_the_results": {"remarks": ["1 of the 6 melts ended with crystallites or stacked layers, and is left out."]}, "run_times": ["r²SCAN+rVV10 relaxation, perturbation theory and Allen–Feldman sums in our DFT code (118 atoms): 342 s on 16 vCPUs (AMD EPYC)."]}